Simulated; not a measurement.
{"formula": "Nb4C3N", "space_group": "P2/c", "property": "electric field gradients and quadrupole couplings", "method": {"name": "r²SCAN", "program": "dft", "known_error": "In our tests on 74 crystals, 83 quadrupole couplings of various elements lay typically 10% from the measured ones, and within 25% four times in five, though small ones can be far off."}, "notes": ["The gradients are for atoms at rest. Vzz is the tensor's principal value of largest size. A coupling is the size of eQVzz/h, for the isotope's tabulated quadrupole moment Q (Stone, IAEA, INDC(NDS)-0833, 2021). A site's number counts its element's sites in the structure's order."], "values": {"sites": {"Nb1": {"Vzz_1e21_V_per_m2": -3.85, "asymmetry": 0.18, "Vzz_axis": "towards a neighbouring C", "isotope": "93Nb", "quadrupole_coupling_size_MHz": 29.8, "highest_NQR_line_MHz": 4.95}, "Nb2": {"Vzz_1e21_V_per_m2": 4.46, "asymmetry": 0.16, "Vzz_axis": "along its bonds to C and N", "isotope": "93Nb", "quadrupole_coupling_size_MHz": 34.5, "highest_NQR_line_MHz": 5.74}, "C1": {"Vzz_1e21_V_per_m2": -0.86, "asymmetry": 0.42}, "C2": {"Vzz_1e21_V_per_m2": 0.85, "asymmetry": 0.04}, "C3": {"Vzz_1e21_V_per_m2": 0.29, "asymmetry": 0.52}, "N": {"Vzz_1e21_V_per_m2": 0.25, "asymmetry": 0.11, "isotope": "14N", "quadrupole_coupling_size_MHz": 0.125, "highest_NQR_line_MHz": 0.097}}}, "structure": {"cell": {"a": 5.475, "b": 6.331, "c": 5.475, "beta": 109.53}, "sites": [["Nb", "4g", 0.234, 0.1312, 0.0001], ["Nb", "4g", 0.2431, 0.382, 0.4909], ["C", "2e", 0, 0.1246, 0.25], ["C", "2e", 0, 0.626, 0.25], ["C", "2f", 0.5, 0.3739, 0.25], ["N", "2f", 0.5, 0.8773, 0.25]], "relaxed_in": "r²SCAN", "starting_structure": "a calculated one from the Alexandria database"}, "ground_state": {"method": "r²SCAN", "program": "dft", "energy_above_hull_meV_per_atom": 28, "magnetic_order": "none"}, "notes_on_the_results": {"notes": ["By Löwdin's projections, Nb1's d orbitals hold 3.88 electrons, and dxy + dx²−y² − (dxz + dyz)/2 − dz² is −0.10, with z along the axis of Vzz; Nb2's d orbitals hold 3.92 electrons, and dxy + dx²−y² − (dxz + dyz)/2 − dz² is +0.11, with z along the axis of Vzz. These counts move charge from anions to cations, so they compare only between sites with like neighbours, and to about 0.03 electron. A positive imbalance makes Vzz more positive, but uneven p orbitals, which aren't counted, often outweigh it.", "At C1, C2, C3 and N, a coarser mesh of k-points may change the gradient by up to a quarter, or by 0.04 × 10²¹ V/m² where it is small."]}, "run_times": {"this_property": ["r²SCAN single point with electric field gradients, 2 runs (16 atoms): 9 s (480 k-points) and 27 s (1,000 k-points) on 16 vCPUs.", "r²SCAN single point (16 atoms, 480 k-points): 28 s on 16 vCPUs (Intel Xeon).", "Together these used 17 vCPU-minutes."]}}